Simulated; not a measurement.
{"formula": "Ca9Ga10Nb2Si6O42", "space_group": "P1", "property": "relaxed structure and formation energy", "method": {"name": "r²SCAN", "program": "dft", "known_error": "On oxides and halides in our tests, it missed measured formation enthalpies by 0.07 eV per atom and volumes by 1% on average. Its competing phases and elements may have used any of our builds. Put on one zero, their energies agreed within 0.13 meV per atom in nine of ten, but about one magnetic run in fifty ended in another state."}, "notes": ["DFT took every step of the relaxation. No distortion of lower symmetry was looked for, except any that an order of spins or orbitals brings, so the crystal may be unstable against one.", "The hull is built from a list of measured and predicted phases of these elements, in the same method. Most of those were relaxed by a learned potential and then loosely by DFT, which in a few left the potential's cell as it was.", "In our tests the cohesive energies of 22 transition metals missed by 0.4 eV per atom on average, and a compound carries its elements' errors in proportion.", "A label such as Ca1 counts that element's sites, in the structure's order.", "Where the moments lie on non-metals, the gap in r²SCAN can be far narrower than a hybrid functional's.", "r²SCAN can choose the wrong magnetic order, or give one to a crystal that really has none."], "caution": "Some of these results are doubtful; see the notes after them.", "values": {"formation_energy_eV_per_atom": -2.759, "energy_above_hull_meV_per_atom": 47, "cohesive_energy_eV_per_atom": 5.76, "band_gap_eV": 0.95, "density_g_per_cm3": 4.1, "volume_Å3_per_atom": 12.25, "magnetic_order": "ferromagnetic", "kind_of_order_is_decided_in_this_method": false, "net_moment_μB_per_formula_unit": 2.0, "dimensions_of_bonding": 3, "is_polar": true, "nearest_neighbours_Å": {"Si–O": 1.6, "Ga–O": 1.81, "Nb–O": 1.96, "Ca–O": 2.27}, "neighbours": {"Ca1, Ca2 and Ca3": "8 O at 2.30 to 3.05 Å", "Ca4": "7 O at 2.29 to 2.70 Å [1 more O at 3.14 Å]", "Ca5": "8 O (7 at 2.30 to 2.62 and 1 at 3.00 Å)", "Ca6 and Ca9": "7 O at 2.30 to 2.76 Å [1 more O at 3.11 to 3.12 Å]", "Ca7": "8 O (6 at 2.30 to 2.60 and 2 at 3.02 to 3.09 Å) [3 more O at 3.70 to 3.79 Å]", "Ca8": "8 O (6 at 2.27 to 2.60 and 2 at 3.10 to 3.17 Å) and 1 Si at 3.14 Å [3 more O at 3.67 to 3.76 Å]", "Ga1": "6 O at 1.89 to 2.22 Å", "Ga2, Ga9 and Ga10": "5 O (4 at 1.81 to 1.90 and 1 at 2.57 to 2.63 Å) [1 more O at 2.82 to 2.86 Å]", "Ga3, Ga4, Ga6, Ga7 and Ga8": "4 O at 1.81 to 1.87 Å [GaO₄, with angles of 99 to 129°]", "Ga5": "6 O (4 at 1.83 to 1.90, 1 at 2.34 and 1 at 2.63 Å) [1 more O at 3.12 Å]", "Nb1 and Nb2": "6 O at 1.96 to 2.02 Å [NbO₆ octahedron, angles 82 to 103°]", "Si1, Si2, Si3, Si4, Si5 and Si6": "4 O at 1.60 to 1.65 Å [SiO₄ tetrahedron, angles 101 to 117°]", "O1, O2, O9, O10, O11, O32 and O39": "1 Si at 1.64 to 1.65 Å, 1 Ga at 1.85 to 1.90 Å (Si–O–Ga 119 to 128°) and 2 Ca (1 at 2.36 to 2.40 and 1 at 2.70 to 3.02 Å)", "O3, O14, O21, O24, O27, O28, O31, O34, O35, O37 and O40": "1 Ga at 1.83 to 1.84 Å, 1 Nb at 1.96 to 2.02 Å (Ga–O–Nb 114 to 117°) and 1 Ca at 2.27 to 2.40 Å", "O4, O18, O23, O26 and O38": "1 Si at 1.64 to 1.65 Å, 1 Ga at 1.85 to 1.87 Å (Si–O–Ga 120 to 123°) and 2 Ca at 2.38 to 2.66 Å", "O5, O19 and O33": "1 Si at 1.60 Å and 3 Ca at 2.51 to 2.72 Å", "O6, O8 and O42": "3 Ga (2 at 1.81 to 1.92 and 1 at 2.57 to 2.63 Å, the nearest two 109 to 110° apart) and 1 Ca at 2.29 to 2.30 Å", "O7": "2 Ga at 1.86 and 2.00 Å (125° apart) and 1 Ca at 2.49 Å", "O12, O25 and O41": "1 Si at 1.60 to 1.63 Å and 3 Ca (2 at 2.58 to 2.65 and 1 at 2.93 to 3.17 Å)", "O13": "3 Ga (1 at 1.84, 1 at 2.00 and 1 at 2.34 Å, the nearest two 128° apart) and 1 Ca at 2.60 Å", "O15, O16, O22, O30 and O36": "1 Si at 1.63 to 1.65 Å, 1 Ga at 1.85 to 1.90 Å (Si–O–Ga 117 to 129°) and 1 Ca at 2.35 to 2.40 Å", "O17": "2 Ga at 1.85 and 2.22 Å and 1 Ca at 2.33 Å", "O20": "2 Ga at 1.81 and 2.63 Å, 1 Nb at 2.02 Å and 1 Ca at 2.30 Å", "O29": "1 Si at 1.65 Å, 1 Ga at 1.86 Å (Si–O–Ga 125°) and 2 Ca at 2.35 and 3.05 Å"}, "shortest_distances_of_other_pairs_Å": {"Ga–Ga": 3.02, "Ga–Si": 3.02, "Ga–Nb": 3.2, "Ca–Ga": 3.38, "Ca–Nb": 3.41, "Ca–Ca": 3.93}, "lowest_mixture_of_other_formulas": [{"formula": "Ca3Ga2Si3O12", "space_group": "Ia-3d", "share_of_atoms": 0.58, "formation_energy_eV_per_atom": -2.996, "structure_is_from": "the Materials Project"}, {"formula": "Ca6Ga7Nb3O24", "space_group": "R-3c", "share_of_atoms": 0.258, "formation_energy_eV_per_atom": -2.771, "structure_is_from": "our own calculations"}, {"formula": "Ga2O3", "space_group": "C2/m", "share_of_atoms": 0.105, "formation_energy_eV_per_atom": -2.087, "structure_is_from": "the Materials Project"}, {"formula": "CaNb2O6", "space_group": "Pbcn", "share_of_atoms": 0.043, "formation_energy_eV_per_atom": -3.127, "structure_is_from": "the Materials Project"}, {"formula": "O2", "space_group": "C2/m", "share_of_atoms": 0.015, "formation_energy_eV_per_atom": -0.028, "structure_is_from": "the Materials Project"}], "energy_above_that_mixture_meV_per_atom": 47}, "structure": {"cell": {"a": 9.464, "b": 9.49, "c": 9.509, "alpha": 94.72, "beta": 94.4, "gamma": 94.84}, "sites": [["Ca", "1a", 0, 0, 0], ["Ca", "1a", 0.0021, 0.4243, 0.5751], ["Ca", "1a", 0.2456, 0.0888, 0.6752], ["Ca", "1a", 0.3199, 0.768, 0.9031], ["Ca", "1a", 0.3378, 0.3413, 0.3252], ["Ca", "1a", 0.5711, 0.4226, 0.0058], ["Ca", "1a", 0.6581, 0.1021, 0.2461], ["Ca", "1a", 0.6821, 0.6664, 0.6537], ["Ca", "1a", 0.9142, 0.747, 0.3391], ["Ga", "1a", 0.1821, 0.6058, 0.172], ["Ga", "1a", 0.1938, 0.371, 0.9404], ["Ga", "1a", 0.274, 0.7068, 0.5257], ["Ga", "1a", 0.284, 0.9559, 0.2718], ["Ga", "1a", 0.5208, 0.6963, 0.2829], ["Ga", "1a", 0.6074, 0.0319, 0.8651], ["Ga", "1a", 0.6095, 0.2871, 0.6055], ["Ga", "1a", 0.8642, 0.0314, 0.6088], ["Ga", "1a", 0.9408, 0.6175, 0.9459], ["Ga", "1a", 0.947, 0.3679, 0.1923], ["Nb", "1a", 0.5297, 0.9507, 0.5309], ["Nb", "1a", 0.8568, 0.2832, 0.8584], ["Si", "1a", 0.0087, 0.7636, 0.6735], ["Si", "1a", 0.0498, 0.1269, 0.3731], ["Si", "1a", 0.3382, 0.1011, 0.0068], ["Si", "1a", 0.3751, 0.4713, 0.6982], ["Si", "1a", 0.6755, 0.4308, 0.3401], ["Si", "1a", 0.6987, 0.7985, 0.055], ["O", "1a", 0.0237, 0.2935, 0.3531], ["O", "1a", 0.0285, 0.1125, 0.5421], ["O", "1a", 0.0399, 0.3727, 0.8101], ["O", "1a", 0.0823, 0.6693, 0.5494], ["O", "1a", 0.1164, 0.8723, 0.7758], ["O", "1a", 0.133, 0.6359, 0.9812], ["O", "1a", 0.166, 0.7914, 0.2832], ["O", "1a", 0.2126, 0.4125, 0.1311], ["O", "1a", 0.2182, 0.176, 0.913], ["O", "1a", 0.2213, 0.1172, 0.3602], ["O", "1a", 0.243, 0.979, 0.0818], ["O", "1a", 0.2687, 0.3756, 0.5817], ["O", "1a", 0.3015, 0.6106, 0.3554], ["O", "1a", 0.324, 0.8979, 0.5476], ["O", "1a", 0.3567, 0.4417, 0.8635], ["O", "1a", 0.3581, 0.6413, 0.6874], ["O", "1a", 0.3902, 0.7152, 0.1316], ["O", "1a", 0.4129, 0.0064, 0.8854], ["O", "1a", 0.4456, 0.2041, 0.1157], ["O", "1a", 0.473, 0.9654, 0.3239], ["O", "1a", 0.4832, 0.1337, 0.6226], ["O", "1a", 0.5451, 0.4542, 0.6813], ["O", "1a", 0.5507, 0.5048, 0.2499], ["O", "1a", 0.5515, 0.7488, 0.4736], ["O", "1a", 0.5783, 0.6886, 0.9634], ["O", "1a", 0.5804, 0.3071, 0.4127], ["O", "1a", 0.6195, 0.9023, 0.7126], ["O", "1a", 0.6527, 0.224, 0.8806], ["O", "1a", 0.6813, 0.9664, 0.0322], ["O", "1a", 0.693, 0.7803, 0.2236], ["O", "1a", 0.7104, 0.0454, 0.4821], ["O", "1a", 0.7516, 0.3386, 0.2189], ["O", "1a", 0.7807, 0.5372, 0.4477], ["O", "1a", 0.8012, 0.3014, 0.6535], ["O", "1a", 0.8068, 0.4648, 0.9453], ["O", "1a", 0.8623, 0.7791, 0.0164], ["O", "1a", 0.8757, 0.0768, 0.8004], ["O", "1a", 0.8869, 0.8379, 0.579], ["O", "1a", 0.9156, 0.6434, 0.7502], ["O", "1a", 0.9479, 0.236, 0.0389], ["O", "1a", 0.9562, 0.0095, 0.2657], ["O", "1a", 0.9861, 0.5588, 0.2031]], "relaxed_in": "r²SCAN", "before_relaxation": {"source": "a calculated one from the Materials Project", "space_group": "R3", "cell": {"a": 14.171, "c": 15.154}, "sites": [["Ca", "9b", 0.0503, 0.5251, 0.0003], ["Ca", "9b", 0.0501, 0.5249, 0.3333], ["Ca", "9b", 0.0526, 0.5267, 0.667], ["Ga", "3a", 0, 0, 0.0001], ["Ga", "9b", 0.168, 0.0855, 0.8349], ["Ga", "9b", 0.1687, 0.0832, 0.1656], ["Ga", "9b", 0.1695, 0.0847, 0.5], ["Nb", "3a", 0, 0, 0.3329], ["Nb", "3a", 0, 0, 0.6671], ["Si", "9b", 0, 0.6678, 0.1833], ["Si", "9b", 0.001, 0.3338, 0.4836], ["O", "9b", 0, 0.668, 0.0764], ["O", "9b", 0.0012, 0.3339, 0.5903], ["O", "9b", 0.0185, 0.1204, 0.921], ["O", "9b", 0.0189, 0.8981, 0.0788], ["O", "9b", 0.0197, 0.1234, 0.2551], ["O", "9b", 0.0199, 0.1228, 0.5876], ["O", "9b", 0.0202, 0.897, 0.4125], ["O", "9b", 0.0204, 0.8968, 0.7455], ["O", "9b", 0.1219, 0.3992, 0.7706], ["O", "9b", 0.1216, 0.7222, 0.5628], ["O", "9b", 0.1226, 0.4002, 0.1039], ["O", "9b", 0.1227, 0.7229, 0.2295], ["O", "9b", 0.124, 0.4005, 0.4374], ["O", "9b", 0.1239, 0.7229, 0.8959]]}}, "notes_on_the_results": {"notes": ["The crystal's relaxation began in space group R3 with 69 atoms in the primitive cell, and didn't keep that symmetry.", "Through its 7 to 8 O, each Ca shares edges with 2 to 4 Ca, 0 to 3 Ga, 0 to 1 Nb and 1 to 2 Si, and corners with 0 to 2 Ca, 4 to 6 Ga and 2 to 3 Si. Through its 4 to 6 O, each Ga shares edges with 0 to 3 Ca, 0 to 4 Ga and 0 to 1 Nb, and corners with 0 to 6 Ca, 0 to 2 Ga (Ga–O–Ga 101 to 128°), 0 to 2 Nb and 0 to 2 Si. Through its 6 O, Nb1 shares edges with 3 Ca and 1 Ga, and corners with 5 Ga. Through its 6 O, Nb2 shares edges with 3 Ca, and corners with 6 Ga. Through their 4 O, Si1 to Si3 and Si5 each share edges with 3 Ca, and corners with 3 Ca and 3 Ga. Through its 4 O, Si4 shares an edge with 1 Ca, and corners with 5 Ca and 3 Ga. Through its 4 O, Si6 shares edges with 2 Ca, and corners with 4 Ca and 3 Ga.", "Started from a learned potential's guess instead, DFT ends with 42 of the 69 atoms over 0.15 Å from the places that are given, by up to 0.44 Å for Ca. That is 23 meV higher for all 69 atoms together.", "The formation energy is relative to fcc Ca, α-Ga, bcc Nb, diamond Si and O₂ molecules.", "Another structure of this formula, one from the Materials Project in space group R3, lies 1 meV per atom above the crystal, which counts as a tie, and has nearly the same volume.", "The magnetic order is undecided, since an order that lay near or below parallel spins in rougher runs has no final run on this structure.", "Whether the band gap is direct is left open, since the calculated cell is nearly 3 copies of a smaller one, whose bands it folds together."]}, "run_times": {"relaxation_and_ground_state": ["The learned potential PET-MAD, first guess at the structure, which DFT may not use (69 atoms): 25 s on 4 vCPUs (Intel Xeon).", "r²SCAN single point, 29 runs: from 11 s (69 atoms, 3×3×3 k-mesh, light settings) to 14 min (138 atoms, 32 k-points, spin-polarised) on 16 vCPUs, summing to 73 min.", "r²SCAN relaxation, 8 runs (spin-polarised): from 83 s (69 atoms, 3×3×3 k-mesh, 6 steps) to 19 min (138 atoms, 12 k-points, 11 steps) on 16 vCPUs (Intel Xeon), summing to 71 min.", "r²SCAN single point, 4 runs (spin-polarised, light settings): from 3.9 min (69 atoms, 3×3×3 k-mesh) to 9.2 min (138 atoms, 8 k-points) on 16 vCPUs, summing to 25 min.", "r²SCAN single point with band energies, 2 runs (69 atoms, 4×4×4 k-mesh, spin-polarised): 4.3 min (bands at 75 k-points) and 5.2 min (bands at 125 k-points) on 16 vCPUs (AMD EPYC).", "Together these used 48 vCPU-hours."]}}